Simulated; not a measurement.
{"formula": "Sr2ZrTiO6", "space_group": "Fm-3m", "property": "effective masses", "method": {"name": "r²SCAN without spin–orbit coupling or phonons, as the bare bands' conductivity masses, averaged over each edge's carriers at 300 K", "program": "The DFT code and BoltzTraP2 26.3.1", "known_error": "In our tests against HSE06 with spin–orbit coupling, r²SCAN's mean masses were 8% off for the electrons of 12 semiconductors and 13% off for the holes of nine, which were mostly too light."}, "notes": ["The distance to the next band is the least at one k-point, among the states within 0.1 eV of the edge.", "The remaining notes are on the crystal's structure and ground state.", "The gap in r²SCAN is typically 20 to 30% too narrow, by our tests."], "structure": {"cell": {"a": 8.049}, "sites": [["Sr", "8c", 0.25, 0.25, 0.25], ["Zr", "4a", 0, 0, 0], ["Ti", "4b", 0.5, 0.5, 0.5], ["O", "24e", 0.2574, 0, 0]], "relaxed_in": "r²SCAN", "starting_structure": "a calculated one from the Materials Project"}, "values": {"electron_mass_mₑ": 0.73, "electron_density_of_states_mass_mₑ": 2.3, "effective_density_of_conduction_states_at_300_K_per_cm3": 9e+19, "conduction_bottom_at": "Γ", "distance_to_the_next_conduction_band_eV": 0.0, "hole_mass_mₑ": 1.9, "hole_density_of_states_mass_mₑ": 5.5, "effective_density_of_valence_states_at_300_K_per_cm3": 3.3e+20, "valence_top_at": "Γ", "distance_to_the_next_valence_band_eV": 0.0}, "ground_state": {"method": "r²SCAN", "program": "dft", "energy_above_hull_meV_per_atom": 27, "magnetic_order": "none"}, "notes_on_the_results": {"notes": ["Three bands meet at the conduction bottom, to within 5 meV.", "Three bands meet at the valence top, to within 5 meV.", "The remaining notes are on the crystal's structure and ground state.", "Another structure of this formula, one from the Materials Project in space group I4/m, lies 13 meV per atom below the crystal."]}, "run_times": {"this_property": ["r²SCAN single point with band energies, 4 runs (10 atoms, 4×4×4 k-mesh): from 5 s (bands at 22 k-points) to 13 s (bands at 117 k-points) on 4 vCPUs (AMD EPYC), summing to 36 s.", "r²SCAN single point with band energies, 2 runs (10 atoms, 4×4×4 k-mesh, bands at 320 k-points): 7 to 10 s each on 16 vCPUs (AMD EPYC).", "BoltzTraP2, band interpolation and Boltzmann transport (10 atoms, 9 bands, 362 irreducible k-points): 15 s on 4 vCPUs (Intel Xeon).", "Together these used 7.9 vCPU-minutes."]}}